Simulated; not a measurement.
{"formula": "LiTaO3", "space_group": "R3c", "property": "band gap under pressure", "method": {"name": "r²SCAN, from cells of slightly less and more volume with the shape and atoms relaxed, at 0 K", "program": "dft", "known_error": "In our tests of r²SCAN on nine mostly stiff crystals without moments, the gap's dE/d ln V was on average 1.0 eV from the measured one and its dE/dP 7 meV per GPa, though a soft crystal's error per GPa can be many times that."}, "notes": ["The slopes leave out spin–orbit coupling, which can change them.", "The remaining notes are on the crystal's structure and ground state.", "In a wide-gap oxide of Ti, V, Nb, Ta, Mo or W, the gap in r²SCAN is typically 0 to 15% below the measured edge of absorption, by our tests.", "With spin–orbit coupling a gap in r²SCAN is usually too narrow, so it needn't be nearer the real one than the gap without."], "caution": "The crystal's structure or ground state is in some doubt; see the notes after the results.", "values": {"gap_slope_with_pressure_meV_per_GPa": 22.3, "gap_slope_with_log_volume_eV": -2.96, "least_direct_gap_slope_with_log_volume_eV": -3.24, "hydrostatic_bulk_modulus_GPa": 133}, "measured": ["Measured: bulk modulus 126.36 GPa (trigonal, 298 K, adiabatic, Hill average of single-crystal elastic constants).", "Measured: bulk modulus 126.36 GPa (trigonal, 298 K, Hill average of measured adiabatic single-crystal elastic constants).", "Measured: bulk modulus 125.9 GPa (single crystal, 298 K, constant E, Reuss value from measured single-crystal elastic constants)."], "structure": {"cell": {"a": 5.137, "c": 13.801}, "sites": [["Li", "6a", 0, 0, 0], ["Ta", "6a", 0, 0, 0.2169], ["O", "18b", 0.0472, 0.3437, 0.2857]], "relaxed_in": "r²SCAN", "starting_structure": "a measured one from the Crystallography Open Database"}, "ground_state": {"method": "r²SCAN", "program": "dft", "energy_above_hull_meV_per_atom": 0, "band_gap_eV": 4.36, "band_gap_with_spin_orbit_eV": 4.23, "magnetic_order": "none"}, "notes_on_the_results": {"notes": ["With 2% less and more volume (steps of 0.02 in ln V), and the shape and atoms relaxed, the pressure changes by +2.78 and −2.52 GPa, which is a bulk modulus of 133 GPa. Each 1% of volume changes a by 0.38% and c by 0.23%.", "The r²SCAN gap changes by +63 meV when squeezed and by −55 meV when stretched, so dE/d ln V is −2.96 eV and dE/dP is 22.3 meV per GPa.", "The least direct gap changes by +68 meV when squeezed and by −62 meV when stretched, so its dE/d ln V is −3.24 eV and its dE/dP is 24.5 meV per GPa.", "The remaining notes are on the crystal's structure and ground state.", "Learned potentials relaxed some other structures of this formula and put them higher, and DFT didn't calculate them, so one may still be lower."]}, "run_times": {"this_property": ["r²SCAN relaxation in a fixed cell, 5 runs (10 atoms, 432 k-points): from 13 s (2 steps) to 27 s (6 steps) on 16 vCPUs, summing to 92 s.", "r²SCAN single point with band energies, 3 runs (10 atoms, 108 k-points): from 3 s (bands at 33 k-points) to 9 s (bands at 34 k-points) on 4 vCPUs (AMD EPYC), summing to 16 s.", "Together these used 26 vCPU-minutes."]}}